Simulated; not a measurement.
{"formula": "Bi12SiO20", "space_group": "I23", "property": "point defect", "of": {"defect": "O vacancy", "site": ["O", "8c", 0.4061, 0.4061, 0.4061]}, "method": {"name": "HSE06 supercell at one k-point, with the atoms held where r²SCAN left them after a search in PBEsol, and corrected for its size", "program": "VASP 6.6.1, with our DFT code for the band gap and the permittivities, and pydefect 0.10.1 for the correction", "known_error": "Seven anion vacancies' levels were 0.5 eV from measured ones on average."}, "notes": ["Only the nearest neighbours are listed, so longer bonds may be left out.", "In such a compound of Bi, HSE06's gap may be too wide as well as too narrow, and the levels' depths err with it.", "The remaining notes are on the crystal's structure and ground state.", "With spin–orbit coupling a gap in r²SCAN is usually too narrow, so it needn't be nearer the real one than the gap without."], "caution": "Some of these results are doubtful; see the notes after them.", "structure": {"cell": {"a": 10.147}, "sites": [["Bi", "24f", 0.0162, 0.1759, 0.3178], ["Si", "2a", 0, 0, 0], ["O", "8c", 0.1972, 0.1972, 0.1972], ["O", "8c", 0.4061, 0.4061, 0.4061], ["O", "24f", 0.0136, 0.3667, 0.7503]], "relaxed_in": "r²SCAN", "starting_structure": "a measured one from the Crystallography Open Database"}, "values": {"host_band_gap_eV": 3.61, "stable_charges": null, "transition_levels": [{"charges": "+2/0", "above_valence_band_eV": null, "below_conduction_band_eV": null}]}, "ground_state": {"method": "r²SCAN", "program": "our DFT code", "energy_above_hull_meV_per_atom": 0, "magnetic_order": "none"}, "notes_on_the_results": {"notes": ["Charges from +2 to 0 were calculated, in a supercell of 66 atoms whose images lie 10.1 Å apart. There, at one mean-value k-point, away from Γ, VASP relaxed eight defect structures with PBEsol, and then, with r²SCAN, the best at each charge that the defect held. A relaxation stops, often at its first step in the second functional, once it is predicted to gain under 4 meV more in the first or 8 meV in the second, and that gain is counted. One that runs out of steps may have up to 50 meV left. The size correction (after Kumagai and Oba) uses a static permittivity of 42. Of three sites it is on the one that is lowest at a charge of +2, by 0.10 and 0.26 eV in PBEsol. Its other charges were started only there, and on another site its levels may differ.", "VASP then ran HSE06 on three of the defect's structures and on the perfect cell, with the atoms held. Those are the states that were stable in r²SCAN or might become so, and the hybrid hasn't tested any other charge. The valence-band top is the perfect cell's highest level, moved by r²SCAN's step from its k-point to the true top, and the gap of 3.6 eV is HSE06's by our DFT code. These values leave out spin–orbit coupling, which narrows the ground state's gap by 0.35 eV.", "As the Fermi level rises through the gap, the defect's charge seems to go from +2 to 0. (+2/0) isn't settled: at a charge of +1, the study in r²SCAN, with self-interaction taken out, traps its electron, and the hybrid binds it less than that study does, and by under 0.6 eV if at all, on a structure from that study. Whatever that state's energy, the charges +2 and 0 cross 3.39 eV above the valence-band top and 0.22 eV below the conduction-band bottom. The charge of 0 may not be stable at all, since the state at a charge of +1 may lie lower. No negative state was found to be stable in the gap.", "Counting from the valence-band top, the study from r²SCAN's energies, in the same gap, has (+2/+1) at 3.22 eV; (+1/0) unsettled at 3.34 eV. That study's energy at a charge of +1 isn't plain r²SCAN's, whose self-interaction tends to spread a carrier. The trapped electron's energy is taken from its orbital, as calculated in the same structure without that carrier. Not all of that study's levels are settled.", "At a charge of +2, one O atom nearby moves 1.0 Å towards the site, and then has 1 Si at 1.70 Å. At a charge of 0, its nearest Si (at first 1.65 Å away) moves about 0.1 Å inwards.", "With self-interaction taken out, the study in r²SCAN traps an electron 0.39 eV from the conduction-band bottom, at a charge of +1. Methods can differ by half an eV or more on such a carrier, even on one structure.", "No run was made at a negative charge, since the search stops where PBEsol shows no level of the defect's own for more electrons, so such a state isn't ruled out.", "These further numbers aren't settled. A state at a charge of +1 isn't counted, since a carrier is bound less than in r²SCAN with its self-interaction taken out. If it is counted, then by HSE06's own states, at +2, +1 and 0, the metastable (+2/+1) lies 0.21 eV below the conduction-band bottom.", "The study in r²SCAN has these doubts, which the hybrid hasn't tested. A separate search, for the crystal's neutral vacancies, which our DFT code relaxed from a learned potential's guesses, found this defect lower, with a formation energy at the valence-band top of 1.11 eV at a charge of 0, though perhaps on another site. So a stable charge or a level may be missing or wrong here.", "The remaining notes are on the crystal's structure and ground state.", "The ground state's band edges weren't searched for again with spin–orbit coupling, so its gap with that may be too wide.", "Without spin–orbit coupling, a wide gap in r²SCAN of an oxide of Bi is typically within about 10% of the measured edge of absorption."]}, "run_times": {"this_property": ["Our DFT code, r²SCAN single point (33 atoms, 5×5×5 k-mesh): 23 s on 16 vCPUs (AMD EPYC).", "Our DFT code, HSE06 single point with band energies (33 atoms, 3×3×3 k-mesh, bands at 2 k-points): 2.2 min on 16 vCPUs (AMD EPYC).", "Our DFT code, r²SCAN single point with band energies (33 atoms, 32 k-points, bands at 4 k-points): 27 s on 4 vCPUs (AMD EPYC).", "Our DFT code, r²SCAN DFPT Γ-point phonons, permittivity and Born charges with their ground state (33 atoms, 3×3×3 k-mesh, further k-points of its own for the field's response): 2.7 min on 16 vCPUs (AMD EPYC).", "pydefect, finite-size charge corrections, 14 runs: 2 to 7 s each on 4 vCPUs, summing to 45 s.", "Its runs, timed or not, include those on the perfect crystal, and the semilocal search for the defect's structures."]}}